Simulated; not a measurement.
{"formula": "Th2CuAuAl6", "space_group": "P4mm", "property": "optical response and colour of a metal", "method": {"name": "r²SCAN", "program": "dft", "known_error": "In our tests on 21 metals, its reflectance near 633 nm missed the measured one by 4 percentage points in the median, but by 19 to 28 in copper, TiN and AuAl₂, and in an earlier test by 38 in VN."}, "notes": ["The spectrum is that of independent particles, without local fields or spin–orbit coupling. The free electrons' damping isn't calculated, but taken as 0.1 eV. The transitions between bands are smeared by 0.1 eV, and their lifetimes, which would smooth peaks and dips, are left out.", "A reflectance is a flat surface's at normal incidence, and the colour is that of its mirror reflection in daylight. They and ε are means over polarisations. The film is free-standing and has that mean ε, and the sunlight is AM1.5G. The sphere is far smaller than the wavelength, and a value for a range is a mean over photon energy. The dip is the lowest clear local minimum from 390 to 750 nm, and its place is only rough.", "The lowest plasmon is taken as the first energy at which ε₁ rises through zero with an ε₂ under 2, or under 5 if that zero is sharp. The strongest peak of energy loss can lie far higher. Over 8 eV ε₁ often grazes zero, so the plasmon can be many eV wide, and another zero could have counted. Its energy hasn't been tested against measurement."], "values": {"unscreened_plasma_energy_of_free_electrons_eV": 2.91, "least_unscreened_plasma_energy_over_polarisations_eV": 2.69, "polarisation_of_plasmon_and_onset": "across c", "lowest_plasmon_eV": 14.49, "interband_onset_eV": null, "reflectance_percent": {"450 nm": 58, "550 nm": 55, "633 nm": 58, "650 nm": 59}, "permittivity_at_633_nm": {"ε1": -2.2, "ε2": 23}, "dip_in_reflectance": {"wavelength_nm": 540, "reflectance_percent": 55}, "interband_ε2": {"0.5 eV": 83, "0.75 eV": 47, "1 eV": 43, "1.25 eV": 39, "1.5 eV": 31, "2 eV": 23, "3 eV": 20, "5 eV": 9.8}, "plasmonic_quality_−ε1/ε2_at_633_nm": 0.09, "colour_CIELAB": {"L*": 80, "a*": 2, "b*": -2, "C*": 3}, "sunlight_absorbed_by_an_opaque_piece_percent": 38, "daylight_through_a_10_nm_film_percent": 20, "width_of_hyperbolic_range_eV": 0.0, "absorption_of_a_small_sphere_in_water_um2_per_um3": {"400 to 700 nm": 12, "700 to 1350 nm": 4.2}, "mean_interband_ε2_from_800_to_2500_nm": 45}, "structure": {"cell": {"a": 4.277, "c": 10.658}, "sites": [["Th", "1a", 0, 0, 0], ["Th", "1b", 0.5, 0.5, 0.4877], ["Cu", "1a", 0, 0, 0.3628], ["Au", "1b", 0.5, 0.5, 0.8674], ["Al", "1a", 0, 0, 0.585], ["Al", "1b", 0.5, 0.5, 0.0999], ["Al", "2c", 0.5, 0, 0.2476], ["Al", "2c", 0.5, 0, 0.7364]], "relaxed_in": "r²SCAN", "starting_structure": "a guess, made by putting other elements into another crystal's structure, and relaxing or resizing it with learned potentials"}, "ground_state": {"method": "r²SCAN", "program": "dft", "energy_above_hull_meV_per_atom": 2, "magnetic_order": "none"}, "notes_on_the_results": {"notes": ["The free electrons' plasma energy is 2.91 eV (3.0 across c and 2.7 along c). The plasmon is given for light polarised across c, where the crystal conducts best. That polarisation's ε₁ first rises through zero at 0.89 eV, but with an ε₂ of 37 that is too damped to count as a plasmon. The lowest zero that is sharp, or has little loss, is the plasmon at 14.49 eV.", "For light polarised across c, the ε₂ of the transitions between bands is already over 1 at 0.3 eV, the lowest energy that is looked at, so no onset is given. A clear window, in which it stays under 1 just above the plasmon, is looked for only where the plasmon lies under 5 eV.", "At 633 nm, depending on the polarisation, it reflects 59% across c and 54% along c, a contrast of 5 points.", "The absorption of a small sphere of it in water has no strong, clear peak between 0.5 and 5 eV, but rises to 56 μm² per μm³ by 5 eV. The sphere's plasmon needs ε₁ near −3.5 and a small ε₂.", "From 1.96 eV to 2.63 eV, ε₁ is negative for one polarisation and positive for another, and that is the widest of several such stretches. But to count as hyperbolic it has to be larger in size than ε₂ in both, and no such range is 0.05 eV wide. Within that stretch it comes nearest at 2.16 eV, where ε is −2.6 + 22i across c and 2.8 + 20i along c."]}, "run_times": {"this_property": ["r²SCAN single point with independent-particle optics (10 atoms, 294 k-points, 147-point k-mesh for the optics, 123 bands, k·p interpolation between the k-points): 2.4 min on 4 vCPUs (Intel Xeon)."]}}